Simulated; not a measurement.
{"material": "amorphous Al₂Ca₂O₅ on Si", "family": "amorphous insulators on silicon, germanium and other cubic channels", "design": {"channel": "Si", "host": "Al", "guest": "Ca", "share": 0.5, "nitrogen": 0}, "what": "one periodic stack of amorphous Al₂Ca₂O₅ and Si(001), with two interfaces", "formula": "Al28Ca28O86Si88", "method": "A stack is periodic, with two abrupt interfaces on Si(001), and has no native oxide, interlayer, hydrogen or fixed charge. The insulator has just enough extra anions to take the electrons of the faces' cut bonds. The insulator was melted and quenched between the faces by the learned potential PET-MAD, with every mass set to 25 u, under restraints that keep the channel whole, its back bonds free of anions, the anions apart and the film unpolarised. Then r²SCAN relaxed it for up to about eight steps at one k-point, with the channel's inner planes held, and lined up the two sides by the potentials at their atoms. The insulator's edges are medians over 6 cells of the glass alone, which PET-MAD quenched and r²SCAN relaxed. They are from PBE0 with 1/ε∞ of exact exchange, in one snapshot of PET-MAD's zero-point and 300 K vibrations. The channel's edges are HSE06's at r²SCAN's lattice, with the valence edge raised as spin–orbit coupling raises r²SCAN's. The code is our DFT code, but for the channel's lattice and spin–orbit shift and the glass's ε∞, which are VASP's.", "check_against_measurements": {"summary": "This method failed its check, against internal photoemission from one group on 12 channels and photoemission from seven groups on silicon. Between channels, a change in the insulator's conduction edge over the channel's valence edge was 0.68 eV off (root mean square), where 0.5 was allowed and predicting no change gives 0.70. A change of insulator was 0.69 eV off for electrons, against 0.64, and 0.87 for holes, against 0.92. Without silica, both were about twice as far off as predicting no change. Against internal photoemission, the conduction edges of insulators other than silica lay 0.5 eV too low on silicon, on average, and 0.5 eV too high on germanium. Barriers for holes were 0.7 eV too high on average, and Al₂O₃'s and HfO₂'s on silicon 0.9 to 2.3 eV too high. Nine of the alloy channels weren't compared, SiGe among them. The channel's gap, which the barrier for electrons subtracts, is unchecked, as are the density, the permittivity and the bonds.", "properties": {}}, "caveats": ["The potential feels no long-range field, and it sets where the ions near the interface end up, and so the interface's dipole. Melting eight pairs again in r²SCAN moved their mean barriers by up to 0.7 eV, and the standard errors leave that out.", "A stack has a gap if r²SCAN gives it over 0.3 eV at its one k-point. The others are averaged in, and the mean is unsound if they are the majority.", "By our own rule, a cell is partly crystallised if its cations' strongest Bragg peak is over half a perfect crystal's. Glassy ones have 0.15 to 0.4 of it, and some lie between.", "The hybrid's gaps of these glasses can miss those of real films by about 2 eV either way. Silica's is 9.9 eV against a measured 8.9 (Afanas'ev and Stesmans, 2000)."], "against_photoemission": "This very pair wasn't compared. In the check's Al₂O₃ on Si, the insulator's conduction edge over the channel's valence edge is 1.37 eV below the median of 4 series of measurements (whose values span 0.6 eV), and the barrier for holes is 1.87 eV above the median of 6 series of measurements (whose values span 1.0 eV). In the check's Al₂Hf₂O₇ on Si, the insulator's conduction edge over the channel's valence edge is 0.76 eV below one group's measured value, and the barrier for holes is 1.77 eV above one group's measured value. In the check's AlLaO₃ on Si, the insulator's conduction edge over the channel's valence edge is within 0.1 eV of one group's measured value, and the barrier for holes is 0.36 eV above what follows from that group's gap of the insulator. This design may miss by another amount.", "this_stack": {"electron_barrier_ev": 0.95, "hole_barrier_ev": 4.282, "r2scan_gap_at_one_k_point_ev": 0.665}, "mean_of_all_stacks": {"electron_barrier_ev": 1.663, "hole_barrier_ev": 3.57, "percent_with_a_gap": 100.0}, "partly_crystallised": false, "strongest_bragg_peak_of_the_cations": 0.176, "mean_atom_of_the_channel_faces": {"bonds_to_insulator_anions": 2.062, "bonds_to_insulator_cations": 0.0, "bonds_along_the_face": 0.0, "share_with_under_four_bonds": 0.0}, "largest_force_left_ev_angstrom": 0.109, "quench_ps": 13.8, "structure_from_learned_potential": {"lattice_angstrom": [[10.88, 0.0, 0.0], [0.0, 10.88, 0.0], [0.0, 0.0, 33.132]], "sites_fractional": [["Si", 0.9888, 0.9792, 0.4118], ["Si", 0.2715, 0.2728, 0.4155], ["Si", 0.0256, 0.5192, 0.4121], ["Si", 0.232, 0.7279, 0.4129], ["Si", 0.5207, 0.0235, 0.4093], ["Si", 0.7336, 0.2385, 0.4108], ["Si", 0.4758, 0.4868, 0.4166], ["Si", 0.777, 0.7758, 0.413], ["Si", 0.1323, 0.3776, 0.3711], ["Si", 0.3745, 0.1316, 0.3708], ["Si", 0.1276, 0.8717, 0.3703], ["Si", 0.3742, 0.6226, 0.3711], ["Si", 0.6222, 0.3836, 0.3727], ["Si", 0.8801, 0.1273, 0.3716], ["Si", 0.6295, 0.876, 0.3705], ["Si", 0.8812, 0.6291, 0.3716], ["Si", 0.0039, 0.2526, 0.33], ["Si", 0.2515, 0.0016, 0.3298], ["Si", 0.0014, 0.751, 0.3282], ["Si", 0.2515, 0.5011, 0.3283], ["Si", 0.5025, 0.2542, 0.3293], ["Si", 0.7533, 0.0027, 0.329], ["Si", 0.5007, 0.7498, 0.3301], ["Si", 0.7516, 0.5033, 0.3306], ["Si", 0.125, 0.125, 0.2873], ["Si", 0.375, 0.375, 0.2873], ["Si", 0.125, 0.625, 0.2873], ["Si", 0.375, 0.875, 0.2873], ["Si", 0.625, 0.125, 0.2873], ["Si", 0.875, 0.375, 0.2873], ["Si", 0.625, 0.625, 0.2873], ["Si", 0.875, 0.875, 0.2873], ["Si", 0.0, 0.0, 0.2463], ["Si", 0.25, 0.25, 0.2463], ["Si", 0.0, 0.5, 0.2463], ["Si", 0.25, 0.75, 0.2463], ["Si", 0.5, 0.0, 0.2463], ["Si", 0.75, 0.25, 0.2463], ["Si", 0.5, 0.5, 0.2463], ["Si", 0.75, 0.75, 0.2463], ["Si", 0.125, 0.375, 0.2052], ["Si", 0.375, 0.125, 0.2052], ["Si", 0.125, 0.875, 0.2052], ["Si", 0.375, 0.625, 0.2052], ["Si", 0.625, 0.375, 0.2052], ["Si", 0.875, 0.125, 0.2052], ["Si", 0.625, 0.875, 0.2052], ["Si", 0.875, 0.625, 0.2052], ["Si", 0.0, 0.25, 0.1642], ["Si", 0.25, 0.0, 0.1642], ["Si", 0.0, 0.75, 0.1642], ["Si", 0.25, 0.5, 0.1642], ["Si", 0.5, 0.25, 0.1642], ["Si", 0.75, 0.0, 0.1642], ["Si", 0.5, 0.75, 0.1642], ["Si", 0.75, 0.5, 0.1642], ["Si", 0.125, 0.125, 0.1231], ["Si", 0.375, 0.375, 0.1231], ["Si", 0.125, 0.625, 0.1231], ["Si", 0.375, 0.875, 0.1231], ["Si", 0.625, 0.125, 0.1231], ["Si", 0.875, 0.375, 0.1231], ["Si", 0.625, 0.625, 0.1231], ["Si", 0.875, 0.875, 0.1231], ["Si", 0.0, 0.9966, 0.0806], ["Si", 0.2543, 0.2481, 0.0803], ["Si", 0.9969, 0.5023, 0.0821], ["Si", 0.2444, 0.7587, 0.0823], ["Si", 0.4961, 0.0044, 0.0803], ["Si", 0.7481, 0.2526, 0.081], ["Si", 0.4996, 0.4968, 0.0832], ["Si", 0.7556, 0.7528, 0.0822], ["Si", 0.1257, 0.3792, 0.043], ["Si", 0.3721, 0.122, 0.0338], ["Si", 0.1138, 0.8655, 0.0368], ["Si", 0.3762, 0.6301, 0.0467], ["Si", 0.6154, 0.3713, 0.039], ["Si", 0.8756, 0.1281, 0.0406], ["Si", 0.637, 0.8868, 0.0429], ["Si", 0.8755, 0.6278, 0.0388], ["Si", 0.0113, 0.2463, 0.002], ["Si", 0.2064, 0.0243, 0.9954], ["Si", 0.0264, 0.6882, 0.9861], ["Si", 0.2505, 0.5123, 0.0055], ["Si", 0.525, 0.2248, 0.9933], ["Si", 0.7403, 0.0245, 0.9962], ["Si", 0.5123, 0.7497, 0.0098], ["Si", 0.7101, 0.5287, 0.0027], ["O", 0.2793, 0.4793, 0.8947], ["O", 0.3593, 0.9858, 0.5928], ["Ca", 0.0878, 0.2671, 0.682], ["O", 0.1746, 0.9067, 0.5347], ["O", 0.4606, 0.5827, 0.6257], ["O", 0.6301, 0.1261, 0.4204], ["Al", 0.7308, 0.6295, 0.8073], ["Al", 0.6931, 0.5836, 0.7307], ["Al", 0.1451, 0.7458, 0.6649], ["O", 0.4456, 0.8355, 0.9767], ["O", 0.642, 0.5157, 0.7783], ["O", 0.8578, 0.0831, 0.5186], ["O", 0.9935, 0.3741, 0.536], ["Al", 0.7381, 0.1855, 0.7581], ["Ca", 0.9098, 0.3775, 0.8414], ["O", 0.1643, 0.6205, 0.9828], ["Ca", 0.2587, 0.0059, 0.4716], ["Al", 0.8445, 0.9702, 0.9025], ["O", 0.635, 0.1242, 0.9802], ["Al", 0.2161, 0.7598, 0.7534], ["O", 0.0584, 0.7566, 0.7655], ["O", 0.027, 0.8075, 0.9547], ["Al", 0.7631, 0.1144, 0.6662], ["O", 0.1763, 0.4454, 0.8221], ["O", 0.2247, 0.9878, 0.9443], ["Al", 0.0496, 0.5225, 0.5442], ["O", 0.2104, 0.7919, 0.619], ["O", 0.3819, 0.6242, 0.8326], ["Ca", 0.4124, 0.7714, 0.654], ["O", 0.1332, 0.3978, 0.7317], ["Ca", 0.2886, 0.1498, 0.6285], ["O", 0.3946, 0.3919, 0.7858], ["O", 0.2415, 0.808, 0.7021], ["O", 0.7925, 0.9659, 0.9533], ["Ca", 0.8971, 0.8531, 0.7286], ["O", 0.1243, 0.7941, 0.8774], ["Al", 0.6476, 0.453, 0.8819], ["O", 0.5824, 0.0276, 0.5437], ["Al", 0.1686, 0.3622, 0.8733], ["O", 0.1108, 0.1395, 0.9876], ["Ca", 0.8036, 0.5494, 0.4841], ["O", 0.765, 0.952, 0.679], ["Al", 0.8875, 0.6858, 0.5598], ["O", 0.1282, 0.6248, 0.4266], ["Al", 0.6054, 0.9517, 0.6612], ["O", 0.7453, 0.0236, 0.7715], ["Ca", 0.517, 0.7659, 0.4697], ["O", 0.6014, 0.1156, 0.6583], ["O", 0.2606, 0.6001, 0.7555], ["Ca", 0.1275, 0.6117, 0.9115], ["Al", 0.7839, 0.3698, 0.6843], ["O", 0.9896, 0.7726, 0.6731], ["O", 0.8364, 0.8151, 0.885], ["O", 0.3797, 0.3735, 0.4274], ["O", 0.0531, 0.0169, 0.4541], ["O", 0.0896, 0.2354, 0.8444], ["Ca", 0.5794, 0.6652, 0.5764], ["O", 0.8572, 0.1169, 0.6245], ["Ca", 0.3081, 0.8375, 0.8456], ["Al", 0.3079, 0.5211, 0.8016], ["Al", 0.2088, 0.9271, 0.5864], ["O", 0.6122, 0.8052, 0.9124], ["Al", 0.4649, 0.8525, 0.9254], ["O", 0.4444, 0.0059, 0.9039], ["O", 0.7863, 0.3786, 0.8951], ["O", 0.5736, 0.8693, 0.6154], ["Al", 0.3797, 0.3769, 0.9273], ["O", 0.2134, 0.2094, 0.4547], ["Ca", 0.483, 0.2575, 0.7019], ["Ca", 0.7616, 0.0153, 0.572], ["Ca", 0.9749, 0.7834, 0.831], ["O", 0.5942, 0.3446, 0.8449], ["Al", 0.3997, 0.5895, 0.8839], ["Al", 0.0714, 0.078, 0.8547], ["Ca", 0.999, 0.5538, 0.7592], ["O", 0.7226, 0.7268, 0.4552], ["O", 0.7644, 0.0606, 0.8666], ["O", 0.381, 0.444, 0.6908], ["Al", 0.2445, 0.5005, 0.7116], ["O", 0.7626, 0.7133, 0.7528], ["O", 0.5953, 0.2573, 0.7603], ["Ca", 0.6704, 0.1139, 0.4898], ["O", 0.3719, 0.7367, 0.9033], ["Al", 0.8971, 0.4357, 0.934], ["Ca", 0.2487, 0.716, 0.5194], ["Ca", 0.6057, 0.1677, 0.8962], ["Ca", 0.9715, 0.9093, 0.5081], ["Al", 0.4888, 0.9254, 0.5686], ["O", 0.5192, 0.56, 0.4557], ["O", 0.6168, 0.6493, 0.9919], ["O", 0.4767, 0.9774, 0.4537], ["O", 0.669, 0.7853, 0.8186], ["Ca", 0.6078, 0.8583, 0.7592], ["O", 0.1727, 0.315, 0.6247], ["Ca", 0.3292, 0.983, 0.7239], ["O", 0.5739, 0.6334, 0.6998], ["O", 0.824, 0.5018, 0.7131], ["O", 0.0014, 0.0157, 0.9006], ["O", 0.9623, 0.4536, 0.4498], ["Ca", 0.9878, 0.2624, 0.5928], ["O", 0.2853, 0.1656, 0.7007], ["O", 0.2873, 0.2512, 0.9012], ["Al", 0.5557, 0.3776, 0.7946], ["O", 0.8869, 0.5831, 0.8135], ["O", 0.7531, 0.4992, 0.9573], ["Ca", 0.9545, 0.9274, 0.6287], ["O", 0.8842, 0.843, 0.5721], ["O", 0.0328, 0.4279, 0.896], ["O", 0.2223, 0.0273, 0.8627], ["O", 0.7466, 0.6207, 0.5471], ["O", 0.9574, 0.5943, 0.951], ["O", 0.1211, 0.0385, 0.6126], ["O", 0.9425, 0.3152, 0.9659], ["O", 0.3108, 0.8638, 0.7786], ["O", 0.2902, 0.7858, 0.4543], ["Ca", 0.2589, 0.4988, 0.6118], ["O", 0.1651, 0.584, 0.6727], ["Ca", 0.2081, 0.2795, 0.7831], ["Al", 0.8281, 0.0705, 0.817], ["O", 0.504, 0.4829, 0.9064], ["O", 0.7745, 0.2737, 0.4563], ["Al", 0.1028, 0.8975, 0.9184], ["O", 0.5033, 0.9084, 0.6991], ["O", 0.9832, 0.6548, 0.5166], ["O", 0.627, 0.3956, 0.6734], ["O", 0.9744, 0.0017, 0.8194], ["O", 0.7927, 0.2172, 0.7078], ["O", 0.4569, 0.7888, 0.54], ["Al", 0.5148, 0.5139, 0.67], ["Al", 0.6875, 0.7623, 0.8697], ["O", 0.8357, 0.225, 0.7984], ["O", 0.3249, 0.4321, 0.9733], ["O", 0.91, 0.3612, 0.6523], ["Al", 0.3023, 0.086, 0.9046], ["O", 0.6849, 0.5989, 0.8615], ["O", 0.207, 0.544, 0.5502], ["Ca", 0.7819, 0.7338, 0.9505], ["Ca", 0.9508, 0.5629, 0.6536], ["Ca", 0.9795, 0.2524, 0.4802], ["O", 0.8801, 0.8811, 0.4269], ["O", 0.49, 0.2664, 0.9469], ["O", 0.9777, 0.585, 0.5906]]}, "structure_after_r2scan": {"lattice_angstrom": [[10.88, 0.0, 0.0], [0.0, 10.88, 0.0], [0.0, 0.0, 33.132]], "sites_fractional": [["Si", 0.9838, 0.9756, 0.412], ["Si", 0.2717, 0.2671, 0.4146], ["Si", 0.0251, 0.5147, 0.4096], ["Si", 0.2302, 0.7234, 0.4089], ["Si", 0.52, 0.0189, 0.4095], ["Si", 0.7299, 0.2324, 0.4121], ["Si", 0.4775, 0.478, 0.418], ["Si", 0.7737, 0.772, 0.4116], ["Si", 0.1343, 0.3741, 0.3703], ["Si", 0.3764, 0.1287, 0.3707], ["Si", 0.1244, 0.8717, 0.3697], ["Si", 0.378, 0.6175, 0.3714], ["Si", 0.6219, 0.3779, 0.3732], ["Si", 0.8785, 0.1261, 0.3723], ["Si", 0.629, 0.875, 0.3699], ["Si", 0.8796, 0.6268, 0.3708], ["Si", 0.0027, 0.2512, 0.3299], ["Si", 0.2512, 0.0009, 0.3295], ["Si", 0.9996, 0.7497, 0.3277], ["Si", 0.2525, 0.4995, 0.328], ["Si", 0.5017, 0.2524, 0.3289], ["Si", 0.7527, 0.0025, 0.3289], ["Si", 0.5003, 0.7486, 0.3298], ["Si", 0.7499, 0.5006, 0.3303], ["Si", 0.125, 0.125, 0.2873], ["Si", 0.375, 0.375, 0.2873], ["Si", 0.125, 0.625, 0.2873], ["Si", 0.375, 0.875, 0.2873], ["Si", 0.625, 0.125, 0.2873], ["Si", 0.875, 0.375, 0.2873], ["Si", 0.625, 0.625, 0.2873], ["Si", 0.875, 0.875, 0.2873], ["Si", 0.0, 0.0, 0.2463], ["Si", 0.25, 0.25, 0.2463], ["Si", 0.0, 0.5, 0.2463], ["Si", 0.25, 0.75, 0.2463], ["Si", 0.5, 0.0, 0.2463], ["Si", 0.75, 0.25, 0.2463], ["Si", 0.5, 0.5, 0.2463], ["Si", 0.75, 0.75, 0.2463], ["Si", 0.125, 0.375, 0.2052], ["Si", 0.375, 0.125, 0.2052], ["Si", 0.125, 0.875, 0.2052], ["Si", 0.375, 0.625, 0.2052], ["Si", 0.625, 0.375, 0.2052], ["Si", 0.875, 0.125, 0.2052], ["Si", 0.625, 0.875, 0.2052], ["Si", 0.875, 0.625, 0.2052], ["Si", 0.0, 0.25, 0.1642], ["Si", 0.25, 0.0, 0.1642], ["Si", 0.0, 0.75, 0.1642], ["Si", 0.25, 0.5, 0.1642], ["Si", 0.5, 0.25, 0.1642], ["Si", 0.75, 0.0, 0.1642], ["Si", 0.5, 0.75, 0.1642], ["Si", 0.75, 0.5, 0.1642], ["Si", 0.125, 0.125, 0.1231], ["Si", 0.375, 0.375, 0.1231], ["Si", 0.125, 0.625, 0.1231], ["Si", 0.375, 0.875, 0.1231], ["Si", 0.625, 0.125, 0.1231], ["Si", 0.875, 0.375, 0.1231], ["Si", 0.625, 0.625, 0.1231], ["Si", 0.875, 0.875, 0.1231], ["Si", 0.9997, 0.9949, 0.0801], ["Si", 0.2527, 0.2482, 0.0801], ["Si", 0.9966, 0.5014, 0.0818], ["Si", 0.245, 0.7575, 0.082], ["Si", 0.4954, 0.0042, 0.0804], ["Si", 0.7479, 0.2506, 0.0807], ["Si", 0.499, 0.4966, 0.083], ["Si", 0.7543, 0.7532, 0.0819], ["Si", 0.1226, 0.3766, 0.0421], ["Si", 0.3673, 0.1177, 0.0333], ["Si", 0.1114, 0.8604, 0.0358], ["Si", 0.3736, 0.6268, 0.0457], ["Si", 0.6121, 0.367, 0.0387], ["Si", 0.8722, 0.1232, 0.0397], ["Si", 0.6317, 0.884, 0.0422], ["Si", 0.8698, 0.6231, 0.0388], ["Si", 0.0078, 0.242, 0.0013], ["Si", 0.2011, 0.02, 0.9947], ["Si", 0.0197, 0.6884, 0.9881], ["Si", 0.2457, 0.511, 0.0044], ["Si", 0.5183, 0.2211, 0.9935], ["Si", 0.7335, 0.0197, 0.9954], ["Si", 0.5088, 0.7457, 0.0083], ["Si", 0.7061, 0.5244, 0.0029], ["O", 0.2669, 0.4693, 0.8906], ["O", 0.3532, 0.9236, 0.5895], ["Ca", 0.0911, 0.2351, 0.6752], ["O", 0.1601, 0.8582, 0.5283], ["O", 0.4504, 0.5314, 0.6145], ["O", 0.6291, 0.1195, 0.4234], ["Al", 0.7258, 0.6074, 0.8013], ["Al", 0.6803, 0.5496, 0.7242], ["Al", 0.142, 0.695, 0.6598], ["O", 0.4448, 0.8239, 0.9727], ["O", 0.6293, 0.4941, 0.7738], ["O", 0.8463, 0.0672, 0.526], ["O", 0.9822, 0.3366, 0.5335], ["Al", 0.7286, 0.1684, 0.7568], ["Ca", 0.8897, 0.3577, 0.842], ["O", 0.1589, 0.6214, 0.9835], ["Ca", 0.2533, 0.988, 0.4692], ["Al", 0.8368, 0.9564, 0.9014], ["O", 0.6302, 0.1224, 0.979], ["Al", 0.208, 0.727, 0.7491], ["O", 0.0517, 0.7192, 0.7632], ["O", 0.0136, 0.8021, 0.954], ["Al", 0.764, 0.0686, 0.6685], ["O", 0.1621, 0.4287, 0.8179], ["O", 0.2168, 0.9802, 0.9433], ["Al", 0.0266, 0.4869, 0.5418], ["O", 0.2061, 0.7323, 0.6132], ["O", 0.3671, 0.6098, 0.8281], ["Ca", 0.418, 0.7289, 0.6424], ["O", 0.1405, 0.3528, 0.7295], ["Ca", 0.2756, 0.1016, 0.6173], ["O", 0.3855, 0.3666, 0.7868], ["O", 0.2315, 0.7646, 0.697], ["O", 0.7803, 0.9593, 0.9519], ["Ca", 0.898, 0.7957, 0.722], ["O", 0.1145, 0.7839, 0.8769], ["Al", 0.637, 0.4392, 0.8786], ["O", 0.5691, 0.0071, 0.5427], ["Al", 0.1537, 0.3531, 0.8718], ["O", 0.1081, 0.1367, 0.9861], ["Ca", 0.7799, 0.5213, 0.4739], ["O", 0.7529, 0.9095, 0.6845], ["Al", 0.86, 0.6494, 0.5528], ["O", 0.1266, 0.6212, 0.4269], ["Al", 0.6001, 0.9139, 0.6606], ["O", 0.7276, 0.0114, 0.7731], ["Ca", 0.5079, 0.7577, 0.4671], ["O", 0.604, 0.0762, 0.658], ["O", 0.2526, 0.5662, 0.7508], ["Ca", 0.1211, 0.6023, 0.9131], ["Al", 0.7748, 0.3295, 0.6784], ["O", 0.9859, 0.7255, 0.6668], ["O", 0.8329, 0.8008, 0.8836], ["O", 0.3748, 0.371, 0.4288], ["O", 0.0429, 0.0151, 0.4553], ["O", 0.0763, 0.2228, 0.8449], ["Ca", 0.5338, 0.571, 0.5498], ["O", 0.8584, 0.0615, 0.627], ["Ca", 0.2925, 0.8249, 0.8416], ["Al", 0.2997, 0.4984, 0.7988], ["Al", 0.2045, 0.8653, 0.5794], ["O", 0.6072, 0.7945, 0.9067], ["Al", 0.4611, 0.8413, 0.9213], ["O", 0.4385, 0.9981, 0.9025], ["O", 0.7725, 0.3677, 0.8965], ["O", 0.579, 0.8473, 0.6127], ["Al", 0.3686, 0.3683, 0.925], ["O", 0.2122, 0.1995, 0.4531], ["Ca", 0.4791, 0.2176, 0.6943], ["Ca", 0.7412, 0.9775, 0.575], ["Ca", 0.9649, 0.765, 0.8289], ["O", 0.5955, 0.3286, 0.8413], ["Al", 0.3884, 0.5781, 0.8796], ["Al", 0.0614, 0.0642, 0.8544], ["Ca", 0.0153, 0.5101, 0.7634], ["O", 0.7155, 0.7181, 0.4526], ["O", 0.7589, 0.0502, 0.8662], ["O", 0.3784, 0.4059, 0.685], ["Al", 0.244, 0.4601, 0.7078], ["O", 0.7486, 0.6794, 0.7464], ["O", 0.5853, 0.2394, 0.7557], ["Ca", 0.6685, 0.1069, 0.4934], ["O", 0.3668, 0.7272, 0.8984], ["Al", 0.8887, 0.4304, 0.9341], ["Ca", 0.1745, 0.6671, 0.4995], ["Ca", 0.608, 0.1546, 0.9012], ["Ca", 0.9539, 0.9007, 0.5075], ["Al", 0.4918, 0.8858, 0.5654], ["O", 0.5269, 0.5389, 0.4597], ["O", 0.6134, 0.6448, 0.9913], ["O", 0.4693, 0.9688, 0.4526], ["O", 0.689, 0.7691, 0.8136], ["Ca", 0.6181, 0.843, 0.7539], ["O", 0.1619, 0.2707, 0.6149], ["Ca", 0.3193, 0.9425, 0.7151], ["O", 0.5694, 0.5897, 0.6888], ["O", 0.8085, 0.4634, 0.7069], ["O", 0.993, 0.0046, 0.9001], ["O", 0.9638, 0.4427, 0.4467], ["Ca", 0.9682, 0.2104, 0.5859], ["O", 0.2841, 0.1219, 0.6868], ["O", 0.2769, 0.2418, 0.8999], ["Al", 0.5482, 0.3563, 0.7915], ["O", 0.8786, 0.5556, 0.8097], ["O", 0.7477, 0.4962, 0.9571], ["Ca", 0.9524, 0.8754, 0.6211], ["O", 0.8618, 0.8068, 0.5648], ["O", 0.0194, 0.4227, 0.894], ["O", 0.215, 0.0178, 0.8608], ["O", 0.7255, 0.5764, 0.538], ["O", 0.9542, 0.586, 0.9519], ["O", 0.1153, 0.9799, 0.6039], ["O", 0.9385, 0.3089, 0.9649], ["O", 0.2905, 0.841, 0.7738], ["O", 0.2876, 0.7784, 0.4508], ["Ca", 0.2437, 0.4614, 0.6044], ["O", 0.1558, 0.5331, 0.6684], ["Ca", 0.2038, 0.2518, 0.7858], ["Al", 0.8189, 0.0562, 0.8161], ["O", 0.4916, 0.4695, 0.9017], ["O", 0.7695, 0.2733, 0.4577], ["Al", 0.0942, 0.8876, 0.9181], ["O", 0.4936, 0.8629, 0.6953], ["O", 0.9646, 0.6168, 0.5117], ["O", 0.6201, 0.3494, 0.6629], ["O", 0.9664, 0.9876, 0.8186], ["O", 0.7874, 0.1838, 0.7062], ["O", 0.473, 0.7556, 0.535], ["Al", 0.5099, 0.4697, 0.6598], ["Al", 0.6872, 0.7454, 0.8655], ["O", 0.8295, 0.2097, 0.796], ["O", 0.312, 0.4361, 0.9689], ["O", 0.9035, 0.3178, 0.6473], ["Al", 0.2953, 0.0762, 0.9032], ["O", 0.6745, 0.5829, 0.8563], ["O", 0.185, 0.5143, 0.5439], ["Ca", 0.7778, 0.7224, 0.9489], ["Ca", 0.937, 0.5211, 0.6492], ["Ca", 0.9874, 0.2449, 0.4739], ["O", 0.8768, 0.8757, 0.4275], ["O", 0.4793, 0.2617, 0.9472], ["O", 0.9492, 0.5529, 0.5857]]}, "definitions": "The barrier for holes is the channel's valence edge less the insulator's, and that for electrons is the insulator's conduction edge less the channel's. By our own rule, the glass's valence edge passes over one filled level for every 20 anions, which in oxides usually puts it 0.2 to 0.7 eV under the highest, and with nitrogen can put it further. Its conduction edge passes over up to as many empty levels that are spread over fewer than ten atoms.", "run_times": ["r²SCAN and HSE06 on the channel's crystal in our DFT code (8 atoms): 26 s on 16 vCPUs (Intel Xeon).", "melt, quench and vibrations of the glass with PET-MAD, 6 runs (117 atoms): 2,950 to 3,845 s each on 4 vCPUs (AMD EPYC).", "r²SCAN relaxation of the glass in our DFT code, 6 runs (117 atoms): 93 to 807 s each on 16 vCPUs (AMD EPYC, Intel Xeon).", "levels of the glass in our DFT code, once with HSE06 and twice with dielectric-dependent PBE0, 6 runs (117 atoms): 237 to 385 s each on 16 vCPUs (AMD EPYC, Intel Xeon).", "melt and quench of the insulator on the channel with PET-MAD, 10 runs (230 atoms): 615 to 1,868 s each on 16 vCPUs (AMD EPYC, Intel Xeon).", "r²SCAN relaxation of the stack in our DFT code, 10 runs (230 atoms): 117 to 334 s each on 16 vCPUs (AMD EPYC, Intel Xeon)."]}